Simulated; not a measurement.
{"formula": "CsPa2Cl8", "space_group": "P-1", "property": "relaxed structure and formation energy", "method": {"name": "r²SCAN+rVV10", "program": "dft", "known_error": "On compounds of Pa to Cm in our tests, with or without rVV10, it missed over 50 measured formation enthalpies by 0.07 to 0.08 eV per atom and 147 volumes by 2.2% on average. Its competing phases and elements may have used any of our builds. Put on one zero, their energies agreed within 0.13 meV per atom in nine of ten, but about one magnetic run in fifty ended in another state."}, "notes": ["The values with spin–orbit coupling rest on a further run, with no atom moved and the spins started along c. All the others leave it out. With Pa to Cm we haven't tested the coupling's effect on the formation energy against measurement, and it can differ much between functionals and between programs.", "The hull is built from a list of measured and predicted phases of these elements, in the same method. Most of those were relaxed by a learned potential and then loosely by DFT, which in a few left the potential's cell as it was.", "In our tests the cohesive energies of Th to Cm missed by up to 1 eV per atom.", "A label such as Cl1 counts that element's sites, in the structure's order.", "The formation energy is relative to bcc Cs, tetragonal Pa and Cl₂ molecules.", "Our list of phases has no other structure of this formula, so none was compared.", "Few compounds of Pa have been made, so a missing competing phase is likelier than usual.", "A partly filled 5f shell has several states in r²SCAN, and a calculation can end in one that is up to 0.1 eV per atom above the lowest, with another gap and another ranking of the magnetic orders. An order of the 5f electrons can distort a crystal far more here than it really does: in our tests it strained a cubic one by 3.5%.", "The moments on protactinium are the spins alone, without the orbital moment, which opposes the spin and is usually as large or larger. The real moments on protactinium, and their order, may be quite different, or they may vanish.", "Protactinium has no stable isotope, so this crystal is radioactive.", "r²SCAN+rVV10 can choose the wrong magnetic order, or give one to a crystal that really has none."], "caution": "Some of these results are doubtful; see the notes after them.", "values": {"formation_energy_eV_per_atom": -2.29, "energy_above_hull_meV_per_atom": 25, "cohesive_energy_eV_per_atom": 4.56, "band_gap_eV": 0.27, "gap_is_direct": true, "least_direct_gap_eV": 0.27, "density_g_per_cm3": 4.18, "volume_Å3_per_atom": 31.71, "magnetic_order": "ferromagnetic", "kind_of_order_is_decided_in_this_method": false, "net_moment_μB_per_formula_unit": 3.0, "formation_energy_with_spin_orbit_eV_per_atom": -2.276, "band_gap_with_spin_orbit_eV": 0.18, "dimensions_of_bonding": 3, "is_polar": false, "nearest_neighbours_Å": {"Pa–Cl": 2.61, "Cs–Cl": 3.46}, "neighbours": {"Cs": "10 Cl at 3.46 to 3.92 Å", "Pa": "7 Cl at 2.61 to 2.83 Å", "Cl1": "2 Pa at 2.78 and 2.83 Å (105° apart) and 1 Cs at 3.46 Å", "Cl2": "1 Pa at 2.61 Å and 2 Cs at 3.70 and 3.92 Å", "Cl3": "2 Pa at 2.80 and 2.82 Å (108° apart) and 1 Cs at 3.51 Å", "Cl4": "2 Pa at 2.80 Å (100° apart) and 1 Cs at 3.68 Å"}, "lowest_mixture_of_other_formulas": [{"formula": "Cs2PaCl6", "space_group": "P-3m1", "share_of_atoms": 0.409, "formation_energy_eV_per_atom": -2.435, "structure_is_by_analogy": true}, {"formula": "PaCl3", "space_group": "P6_3/m", "share_of_atoms": 0.364, "formation_energy_eV_per_atom": -2.192, "structure_is_by_analogy": true}, {"formula": "PaCl4", "space_group": "I4_1/amd", "share_of_atoms": 0.227, "formation_energy_eV_per_atom": -2.295, "structure_is_from": "the Materials Project"}], "energy_above_that_mixture_meV_per_atom": 25}, "structure": {"cell": {"a": 6.614, "b": 6.638, "c": 8.693, "alpha": 110.13, "beta": 94.74, "gamma": 99.91}, "sites": [["Cs", "1a", 0, 0, 0], ["Pa", "2i", 0.3047, 0.2339, 0.5657], ["Cl", "2i", 0.0972, 0.8425, 0.5949], ["Cl", "2i", 0.1845, 0.4427, 0.845], ["Cl", "2i", 0.3396, 0.428, 0.325], ["Cl", "2i", 0.3919, 0.9155, 0.2847]], "relaxed_in": "r²SCAN+rVV10", "before_relaxation": {"source": "a calculated one from the Alexandria database", "space_group": "C2/m", "cell": {"a": 13.2, "b": 7.559, "c": 8.744, "beta": 104.99}, "sites": [["Cs", "2a", 0, 0, 0], ["Pa", "4i", 0.2497, 0, 0.5065], ["Cl", "4i", 0.1924, 0, 0.768], ["Cl", "4i", 0.2941, 0, 0.236], ["Cl", "8j", 0.0983, 0.2492, 0.3765]]}}, "notes_on_the_results": {"notes": ["DFT reaches this structure both by itself and after a learned potential has taken the relaxation's first steps. No distortion of lower symmetry was looked for, except any that an order of spins or orbitals brings, so the crystal may be unstable against one.", "The crystal's relaxation began in space group C2/m with 11 atoms in the primitive cell, and didn't keep that symmetry.", "Through its 7 Cl, Pa shares edges with 3 Pa. That count leaves out Cs.", "The magnetic order is undecided, since an order that lay near or below parallel spins in rougher runs has no final run on this structure.", "The band gap is direct, at the zone-boundary point k = (0.5, 0, −0.5). Both edges of the gap belong to the majority spin. r²SCAN puts the filled 5f levels of protactinium too high and the empty ones too low, so the real gap may be much wider than r²SCAN's, as it was by 1.5 to 2 eV in our tests of three dioxides. Here k is in the reciprocal axes of the conventional cell.", "Spin–orbit coupling changes the gap by at most a third, and on average narrows the direct gaps by under a third of the least one, so the bands are taken not to be inverted by it."]}, "run_times": {"relaxation_and_ground_state": ["The learned potential PET-MAD, first guess at the structure, which DFT may not use (11 atoms): 12 s on 4 vCPUs (AMD EPYC).", "r²SCAN+rVV10 single point, 2 runs (11 atoms, spin-polarised): 1.7 min (3×3×3 k-mesh) and 1.7 min (24 k-points) on 4 vCPUs (Intel Xeon).", "r²SCAN+rVV10 single point, 14 runs (spin-polarised): from 19 s (11 atoms, 48 k-points, light settings) to 3.0 min (22 atoms, 120 k-points) on 16 vCPUs (Intel Xeon), summing to 12 min.", "r²SCAN+rVV10 relaxation, 5 runs (11 atoms, spin-polarised): from 20 s (24 k-points, 2 steps) to 5.6 min (100 k-points, 11 steps) on 16 vCPUs, summing to 14 min.", "r²SCAN+rVV10 single point (11 atoms, 48 k-points, light settings): 17 s on 4 vCPUs (Intel Xeon).", "r²SCAN+rVV10 single point, 28 runs (spin-polarised): from 11 s (11 atoms, 72 k-points, light settings) to 85 s (22 atoms, 120 k-points) on 16 vCPUs, summing to 13 min.", "r²SCAN+rVV10 relaxation, 6 runs (spin-polarised): from 28 s (11 atoms, 60 k-points, 7 steps) to 2.1 min (22 atoms, 24 k-points, 15 steps) on 16 vCPUs (Intel Xeon), summing to 6.6 min.", "r²SCAN+rVV10 single point with band energies, 3 runs (11 atoms, spin-polarised): from 17 s (45 k-points, bands at 18 k-points) to 55 s (120 k-points, bands at 202 k-points) on 16 vCPUs (Intel Xeon), summing to 1.8 min.", "r²SCAN+rVV10+SOC single point with band energies, 2 runs (11 atoms, 45 k-points): 44 s (with a search for the band edges over many further k-points) and 49 s (bands at 18 k-points) on 16 vCPUs (Intel Xeon).", "Together these used 13 vCPU-hours."]}}